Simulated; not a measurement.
{"film": "amorphous In–Ga–Zn oxide (In:Ga:Zn = 2:2:1)", "defect": "a proton", "series": "Protons in whole cells of amorphous In–Ga–Zn oxides, from film to film", "method": "Plane-wave PAW DFT in our DFT code, at the one k-point (¼, ¼, ¼) and at the film's own fixed lattice. r²SCAN found the structures, with the middle of a smooth cutoff at 330 eV in the searches and then at 540 eV. HSE06, DD-PBE0 and HISS are single points at those structures, at 510 eV. DD-PBE0 has 1/ε∞ = 0.278 of exact exchange, by the film's calculated ε∞, and HISS is a double range-separated hybrid. An even number of electrons was relaxed without spin, and then tested for a lower magnetic state in r²SCAN, but not in the hybrids. \"HSE06, relaxed\" has each structure converged again in HSE06. The search alone was at the k-point (½, ½, ½). A site is named by the metals about its O in the perfect film. The proton was relaxed from three starts on every O, and from more on the lower ones, with no anneal of the film. The hydride was relaxed in holes throughout the cell, and again about the lowest. A minimum or a hop wasn't kept if its atoms that move over 0.5 Å are 20 or more, and form a chain across the cell, and so join their own images. A glass can relax for good when it's disturbed. So at low or limiting minima the defect was undone and the film relaxed, and any gain of over 0.05 eV was added back there, and at each minimum that is nearer to that film than to the first. That test can miss a gain, so a low site may still owe some of its depth to one. It can also find a gain that a form hadn't taken, which puts that form too high. At −1, H was also searched throughout the cell as a hydroxyl beside two electrons that metals trap, mostly by drawing two metals together as the O between them made way. That search was at (¼, ¼, ¼), and passed over any form whose undoing left the glass itself lower. Each such form has its own correction for images. It had no hops, so how fast it arises is unknown. The table's energies are r²SCAN single points at 540 eV on the search's structures. An O's lowest minimum may also be one that the search for hops came upon, and the low sites were searched hardest. The cell's lowest were relaxed again at 540 eV. A linear fit of ours, of the hybrids' energies to interatomic distances, then picked any further minima of charge +1 that a hybrid might put under the lowest, and up to three of those were converged too. One was passed over if it lay in another relaxed film, or if its own or a neighbour's undoing showed a gain in r²SCAN, or by that fit one of over half its depth in a hybrid. No value is the fit's. A formation energy has the Fermi level at the same method's conduction edge, with the atoms at rest, counts O from ½O₂ and H from ½H₂, and has Kumagai and Oba's correction for a charge's images, as the mean over the cell's converged structures at that charge. The level is the Fermi level at which the lowest forms that were found at the two charges tie, wherever they lie in the cell. It's counted from that edge, so one in the gap is negative. Lengths, charges and harmonic wavenumbers are r²SCAN's. In, Ga and Zn count as bonded to O within 2.65, 2.35 and 2.5 Å, and to H within 2.45, 2.2 and 2.25. A bond to O is broken or made if it passes that by 0.15 Å on both sides.", "film's_making": "The film is modelled by 8 cubic, periodic and stoichiometric cells of 168 atoms, with no surface and no hydrogen of their own. A learned potential cooled each from a melt, at 10 K/ps from 1,900 to 700 K, at no pressure. r²SCAN relaxed the cells to zero pressure, though a cube keeps a shear stress of about 1 GPa, and aged them: it put a vacancy (neutral, and +2) or a proton at each O, or a hydride beside each metal atom, relaxed, undid that and relaxed again, and kept any form that was over 0.04 eV lower with no O–O or metal–metal bond. A wider search can still find lower ones. A sputtered or ALD film isn't made so, and its structure may differ.", "known_errors": "In six cells of different compositions, r²SCAN's search for the proton went on with more starts at every O and about 70% more hops, which lowered the lowest site in one, by 0.06 eV. An anneal by a learned potential, of 32 ps at up to 900 K, then led to a deeper site in two, by 0.12 and 0.18 eV (9 and 15% of the long-range barrier), or in all six, by up to 0.5, if changes that span the cell count. None of those cells was of lowered density. Some of a site's depth in a hybrid may be a gain of the film's that r²SCAN lacks. The remaining tests were of defects at single sites in such films. Forms in five compositions were relaxed again in cells eight times as large, in r²SCAN at the lower cutoff and with no new search. Some bare vacancies then gave their electrons to the band, and fell by 0.4 to 1.5 eV (30% of r²SCAN's gap or more), so the small cell can hold forms that a film wouldn't. They were all three neutral ones whose filled level lay within 0.3 eV of the conduction edge, three of 13 from there to 0.7, and seven of nine at +1 within 0.6, but none of 13 deeper forms. With electrons kept at the defect, 39 levels moved by 0.05 eV (root mean square; 4% of that gap), and 81 formation energies by 0.06, but 20 others, in which more than five atoms move over 0.5 Å, by 0.18 (15%). At the same structures, 16 r²SCAN levels differed in VASP by 0.04 eV, and 40 formation energies by 0.07 (root mean squares; 3 and 5% of the gap). From each method's conduction edge, 29 levels lay on average 0.57 eV higher in r²SCAN than in the RPA with G₀W₀'s edge, and 0.40 higher in HSE06 (19 and 14% of G₀W₀'s gap). DD-PBE0's and HISS's differed from the RPA's by 2 and 5% of it (root mean squares), though their gaps are 17% wider. Those tests were made before the hydroxyl was searched at −1. With about twice the starts its energy stayed within 0.05 eV at 17 of 24 sites, fell at six, by up to 0.3 eV (about 25% of r²SCAN's gap), and rose at one, by 0.4. A site then also starts from the whole cell's other minima, which lowered about one in eight, by a median of 0.3 eV and up to 1.2. Others may be missed by as much. In cells eight times as large, 20 forms with two electrons trapped beside one H were relaxed again too. Five of the nine whose filled level lay over r²SCAN's conduction edge or within 0.3 eV of it gave them to the band, but none of 11 deeper ones. With their electrons kept, their levels moved by 0.05 eV (root mean square; 3% of r²SCAN's gap). With the hydroxyl, 13 r²SCAN levels differed in VASP by 0.02 eV (2% of the gap), and 11 lay on average 0.57 eV over the RPA's, HSE06's 0.36 over, DD-PBE0's 0.04 under and HISS's 0.06 over (19, 12, 1 and 2% of G₀W₀'s gap). The correction for images puts its whole charge at the H, which by a model of two point charges lowers its level by about 0.02 eV.", "lab_check": "We found no measured thermodynamic level or formation energy of this defect in an amorphous film, so those and their trends with composition are unchecked. r²SCAN and HSE06 make H a shallow donor in crystalline ZnO, In₂O₃ and β-Ga₂O₃, as H or muonium is observed to be, while DD-PBE0 and HISS put its (+1/−1) level 0.3 eV under β-Ga₂O₃'s conduction edge. In dense amorphous InGaZnO₄ each method makes the lowest H⁺ stabler than the lowest H⁻ up to the conduction edge, in all eight cells, and in HSE06 no neutral atom was stable at any of 58 sites, as measured carriers and muons imply. A hydroxyl beside two trapped electrons, which was searched after that check, is stabler than the cell's lowest H⁺ at the edge in one of them in DD-PBE0 and HISS, and in none in r²SCAN or HSE06. With no bar set, H⁻'s filled level there (at the 50 or so sites where it stood out from the valence band) was on average 27% shallower in HSE06 than a measured state that grows with H but may be OH's, and 3 to 6% deeper in HISS and DD-PBE0. Five of hydrogen's harmonic wavenumbers in crystalline ZnO and In₂O₃ were 5.3% from measured ones in r²SCAN (root mean square, with the stretches' anharmonicity taken out), which just misses our bar of 5%. HSE06's gap of amorphous InGaZnO₄ is 21% under measured ones, and DD-PBE0's and HISS's are 8 to 9% over.", "cell": {"name": "cell 5", "atoms": "In28 Ga28 Zn14 O98", "side_Å": 12.82, "film's_density_g/cm³": 5.88, "defects_per_cm³": "5e+20"}, "table_in_r²SCAN": {"columns": "the O and its metals; and at its lowest minimum, H's distances to that O and to the next in Å, the furthest move of an atom of the film in Å, and the energy. Energies are in eV, over the table's lowest.", "rows": ["70 InGaZn 0.970 2.36 0.8 0.91", "71 In3 0.971 2.37 1.1 0.19", "72 In2Ga 0.975 1.94 0.2 0.99", "73 In2GaZn 1.000 1.66 0.6 1.08", "74 In2Ga 0.977 2.27 1.2 0.72", "75 In2GaZn 1.067 1.50 0.5 1.30", "76 In2Ga2 0.973 2.33 0.8 0.61", "77 In3 0.983 1.95 0.8 0.29", "78 In2Zn 0.990 1.67 0.9 0.10", "79 In2GaZn 1.012 1.63 1.0 1.14", "80 Ga2Zn 1.012 1.78 0.8 0.90", "81 GaZn2 1.003 1.74 0.8 0.42", "82 In3Ga 1.049 1.45 0.6 0.92", "83 In2Ga 1.001 1.63 0.4 0.95", "84 InGa2 1.020 1.61 0.4 0.90", "85 InGa2 0.988 1.94 0.3 1.46", "86 InGaZn 0.997 1.79 1.2 0.00", "87 InGaZn 0.992 1.67 1.1 0.39", "88 In2GaZn 0.974 2.31 2.3 0.84", "89 InGaZn 1.023 1.63 0.3 0.84", "90 In2GaZn 1.029 1.49 0.7 1.31", "91 InGaZn 0.977 1.91 1.2 0.61", "92 Ga2Zn 1.011 1.62 1.1 0.18", "93 In2Ga2 0.974 2.17 0.7 1.38", "94 In2GaZn 1.002 1.70 0.8 1.03", "95 InGa2 0.992 1.61 1.1 0.69", "96 In2GaZn 0.986 1.92 0.9 0.92", "97 In2Ga 0.993 1.72 0.8 0.94", "98 InGa2 0.988 1.94 1.2 1.12", "99 In2Ga 0.978 2.20 0.3 0.86", "100 In4 1.026 1.64 0.4 1.91", "101 Ga2Zn 1.021 1.70 1.4 1.09", "102 Ga2Zn 1.020 1.59 0.6 0.86", "103 In4 1.033 1.49 1.3 1.05", "104 GaZn2 0.965 1.93 1.1 0.54", "105 In3Ga 0.998 1.57 0.4 1.23", "106 InGaZn2 0.975 2.35 1.0 1.58", "107 Ga3 0.969 2.54 1.4 0.27", "108 In2Ga2 1.023 1.50 0.5 1.56", "109 InGa2 0.988 1.94 1.1 0.19", "110 In2GaZn 0.992 1.82 0.7 1.30", "111 In2Zn 0.981 1.94 0.2 0.41", "112 In3Zn 0.978 2.18 0.5 1.46", "113 In3Ga 0.984 1.75 0.6 1.22", "114 In2GaZn 0.968 2.06 0.9 1.46", "115 InGa3 1.029 1.48 1.4 1.00", "116 InGa2 1.044 1.50 0.8 1.21", "117 InGa2 0.978 2.08 1.5 0.91", "118 Ga2Zn 0.982 1.94 0.3 0.72", "119 In3Zn 0.978 2.13 0.9 0.95", "120 In3Zn 0.999 1.65 1.0 0.45", "121 InGa2 0.987 1.93 0.3 1.01", "122 Ga3 0.983 2.06 0.7 2.15", "123 InGa2Zn 1.038 1.47 0.5 1.78", "124 In2Ga 0.976 2.20 0.6 0.42", "125 InGa2 1.000 1.66 0.2 1.56", "126 Ga3 0.980 2.01 0.8 0.95", "127 In2Ga2 0.981 1.99 0.5 1.37", "128 In2Ga 0.972 2.11 0.4 0.90", "129 In3Zn 0.983 1.94 0.5 0.95", "130 InGaZn 0.973 2.12 0.2 1.04", "131 In3Ga 1.006 1.59 0.6 0.87", "132 InGaZn2 0.981 1.82 0.3 1.15", "134 InGaZn 1.008 1.60 1.1 0.72", "135 In2Zn2 0.972 2.20 2.7 0.89", "136 InGa2 0.996 1.88 0.5 1.21", "137 In2Zn2 0.972 2.39 0.6 0.71", "138 InGaZn 0.978 2.06 1.3 0.70", "139 InGa2Zn 0.978 2.20 0.6 1.20", "140 InGa3 0.978 2.08 1.5 1.07", "141 In2GaZn 0.980 1.93 0.8 1.09", "142 In2Ga 1.005 1.63 0.9 1.05", "143 InGa2 1.007 1.53 0.3 1.34", "144 In2GaZn 0.996 1.65 0.5 1.31", "145 In2Ga 0.966 2.37 0.2 0.44", "146 In3Ga 0.982 2.24 0.4 1.23", "147 Ga3 0.972 2.19 0.5 1.38", "148 InGaZn2 0.969 2.32 0.5 1.61", "149 In2Ga 0.974 2.36 0.2 0.99", "150 Ga2Zn 0.990 1.69 0.3 0.52", "151 In2Ga 1.042 1.51 1.5 0.36", "152 In2GaZn 1.027 1.57 0.6 1.65", "153 InGa2 1.012 1.70 0.5 1.16", "154 In2Zn2 0.986 1.70 1.3 0.56", "155 Ga3 0.992 1.76 2.0 0.78", "156 InGaZn2 1.007 1.57 0.4 1.63", "157 InGa2Zn 0.998 1.72 1.7 1.21", "158 In3 1.054 1.46 0.8 0.91", "159 In3Ga 0.979 2.24 0.7 1.20", "160 InGa2 0.996 1.76 0.8 0.74", "161 In2Zn 0.968 2.29 0.2 0.40", "162 InGa2Zn 0.968 2.16 1.2 1.01", "163 InGa3 1.010 1.60 0.5 1.10", "164 In2Ga 0.970 2.42 0.2 0.60", "165 In2Ga 0.972 2.04 0.2 0.86", "166 InGa2Zn 0.986 1.89 0.3 2.21", "167 InGaZn2 0.994 1.77 1.4 1.15"], "mean_eV": 0.97, "standard_deviation_eV": 0.43, "mean_by_metals_eV": {"In2Zn": "0.30 at 3 sites", "In3": "0.46 at 3 sites", "InGaZn": "0.65 at 8 sites", "Ga2Zn": "0.71 at 6 sites", "In2Zn2": "0.72 at 3 sites", "In2Ga": "0.78 at 13 sites", "In3Zn": "0.95 at 4 sites", "InGa2": "1.04 at 13 sites", "InGa3": "1.06 at 3 sites", "Ga3": "1.11 at 5 sites", "In3Ga": "1.11 at 6 sites", "In2GaZn": "1.20 at 12 sites", "In2Ga2": "1.23 at 4 sites", "InGaZn2": "1.42 at 5 sites", "InGa2Zn": "1.48 at 5 sites"}}, "O_on_which_no_minimum_was_kept": {"InGa2": 1}, "cell's_gap_eV": {"r²SCAN": 1.34, "HSE06": 2.47, "DD-PBE0": 3.44, "HISS": 3.39, "HSE06, relaxed": 2.51}, "lowest_at_charge_+1": [{"site": "O 86 (InGaZn)", "its_metals_in_the_perfect_film_(and_how_many_O_each_has)": "Ga at 1.82 Å (4 O), Zn at 1.91 Å (4 O), In at 2.09 Å (5 O)", "hydrogen_is": "a hydroxyl", "hydrogen": [{"nearest_O_Å": 0.997, "next_O_Å": 1.79, "between_those_O_Å": 2.75, "nearest_O's_metals": "Ga at 1.89 Å (4 O), Zn at 1.99 Å (4 O)", "Bader_charge_e": 0.62}], "H's_wavenumbers_cm⁻¹": [3160, 1236, 857], "film's_change": {"furthest_move": "Ga by 1.19 Å", "move_over_0.5_Å": "1 Ga, 1 Zn, 2 O and 1 In", "bonds_broken": "1 In–O, 2 Ga–O and 2 Zn–O", "bonds_made": "1 In–O, 1 Ga–O and 1 Zn–O"}, "atoms_within_3.5_Å_xyz": "H 0.00 0.00 0.00; O 0.06 -0.54 0.83; O -0.65 0.76 -1.48; Ga -0.55 -2.18 0.11; Zn -0.92 0.61 2.13; O 0.90 -2.42 -0.99; O -2.22 -1.69 -0.70; Ga 0.36 2.16 -1.88; O 2.86 1.12 0.55; O -2.79 0.52 1.51; O 0.57 3.17 -0.32; In -2.53 0.26 -2.01; O 0.22 2.29 2.34; In 2.92 -0.78 1.43", "formation_energy_eV": {"r²SCAN": -1.37, "HSE06": -1.3, "DD-PBE0": -0.91, "HISS": -1.01, "HSE06, relaxed": -1.26}}, {"site": "O 78 (In2Zn)", "its_metals_in_the_perfect_film_(and_how_many_O_each_has)": "Zn at 1.97 Å (4 O), In at 2.10 Å (5 O), In at 2.15 Å (6 O)", "hydrogen_is": "a hydroxyl", "hydrogen": [{"nearest_O_Å": 0.989, "next_O_Å": 1.67, "between_those_O_Å": 2.66, "nearest_O's_metals": "In at 2.11 Å (5 O), In at 2.17 Å (6 O)", "Bader_charge_e": 0.61}], "H's_wavenumbers_cm⁻¹": [3214, 1179, 898], "film's_change": {"furthest_move": "Zn by 0.89 Å", "move_over_0.5_Å": "2 Zn, 2 O and 1 In", "bonds_broken": "1 In–O, 1 Ga–O and 2 Zn–O", "bonds_made": "3 In–O and 2 Zn–O"}, "atoms_within_3.5_Å_xyz": "H 0.00 0.00 0.00; O 0.14 0.12 -0.97; O -0.15 -0.44 1.61; In -0.27 -1.79 -1.75; Ga 1.28 -1.71 1.47; In -0.92 1.94 -1.50; O 1.21 -2.39 -0.19; Ga 0.92 0.86 2.48; O 2.56 -0.38 1.67; O -2.74 0.92 -1.32; Zn 3.26 -0.18 -0.13; O -0.95 3.13 0.32; O 1.45 2.46 1.71; In -1.99 -0.93 2.62; O -2.95 0.75 1.71", "formation_energy_eV": {"r²SCAN": -1.27, "HSE06": -1.18, "DD-PBE0": -0.8, "HISS": -0.94, "HSE06, relaxed": -1.12}}, {"site": "O 71 (In3)", "its_metals_in_the_perfect_film_(and_how_many_O_each_has)": "In at 2.08 Å (5 O), In at 2.09 Å (6 O), In at 2.14 Å (5 O)", "hydrogen_is": "a hydroxyl", "hydrogen": [{"nearest_O_Å": 0.971, "next_O_Å": 2.37, "between_those_O_Å": 3.02, "nearest_O's_metals": "In at 2.20 Å (6 O), In at 2.26 Å (6 O), In at 2.58 Å (6 O)", "Bader_charge_e": 0.59}], "H's_wavenumbers_cm⁻¹": [3680, 866, 753], "film's_change": {"furthest_move": "O by 1.11 Å", "move_over_0.5_Å": "2 O, 1 Ga, 1 Zn and 1 In", "bonds_broken": "2 Ga–O and 2 Zn–O", "bonds_made": "2 In–O, 1 Ga–O and 1 Zn–O"}, "atoms_within_3.5_Å_xyz": "H 0.00 0.00 0.00; O 0.87 0.00 0.44; O -1.27 1.95 -0.44; O 0.38 0.77 -2.24; In 0.80 -2.00 1.48; In 0.61 1.02 2.37; O -1.42 -1.91 1.18; Ga -1.46 1.04 -2.10; In 1.81 1.79 -1.16; O -1.54 1.18 2.30; O -2.38 -0.42 -1.80; O 0.42 -0.88 3.18; Zn -2.60 -0.63 2.02; Ga -2.24 2.35 1.06", "formation_energy_eV": {"r²SCAN": -1.18, "HSE06": -1.01, "DD-PBE0": -0.62, "HISS": -0.68, "HSE06, relaxed": -0.97}}], "lowest_H⁻_at_charge_−1,_from_155_starts": [{"hydrogen_is": "H on metal", "hydrogen": [{"nearest_O_Å": 2.546, "its_metals": "In at 1.94 Å (5 O), In at 1.95 Å (5 O)", "Bader_charge_e": -0.47}], "H's_wavenumbers_cm⁻¹": [1260, 1092, 671], "film's_change": {"furthest_move": "Zn by 0.82 Å", "move_over_0.5_Å": "1 Zn", "bonds_broken": "1 Ga–O and 1 Zn–O", "bonds_made": "1 In–O and 1 Zn–O"}, "atoms_within_3.5_Å_xyz": "H 0.00 0.00 0.00; In 1.10 0.29 -1.57; In -0.30 -1.89 0.36; O -1.44 -0.83 1.93; O 1.21 1.52 1.68; O 0.85 -1.97 -1.48; O 2.73 -0.45 -0.18; O -0.85 0.30 -2.68; In -0.63 1.03 2.60; O -2.22 -1.80 -0.74; Ga 2.59 0.26 1.46; O 2.05 2.17 -1.20; O -1.17 2.82 -1.30; O 1.46 -2.67 1.37; Zn -3.18 -0.73 0.72; Ga -2.30 -0.76 -2.33; O -3.30 0.83 -0.33; Ga -2.42 2.43 -0.02", "formation_energy_eV": {"r²SCAN": 0.59, "HSE06": 0.44, "DD-PBE0": 0.02, "HISS": 0.04, "HSE06, relaxed": 0.41}}, {"hydrogen_is": "H on metal", "hydrogen": [{"nearest_O_Å": 2.697, "its_metals": "In at 1.74 Å (4 O)", "Bader_charge_e": -0.36}], "H's_wavenumbers_cm⁻¹": [1682, 641, 541], "film's_change": {"furthest_move": "In by 1.31 Å", "move_over_0.5_Å": "1 In, 1 Zn and 2 O", "bonds_broken": "5 In–O and 1 Zn–O", "bonds_made": "4 In–O, 1 Ga–O and 1 Zn–O"}, "atoms_within_3.5_Å_xyz": "H 0.00 0.00 0.00; In 1.53 -0.05 -0.82; In -0.32 -2.48 0.88; O 0.95 -2.40 -0.79; O -1.09 2.34 -0.81; O 1.44 0.98 2.18; O -1.28 -0.23 -2.57; O -0.99 -1.27 2.44; Ga -2.30 1.88 0.46; O -3.07 0.24 0.00; O 2.89 -1.02 0.56; Ga -2.56 -0.98 -1.51; In -0.42 0.60 3.08; O 2.47 1.92 -0.66; O -2.25 -2.28 -0.07; O -1.45 2.22 2.19; Zn -1.38 1.74 -2.70", "formation_energy_eV": {"r²SCAN": 0.65, "HSE06": 0.51, "DD-PBE0": 0.09, "HISS": 0.15, "HSE06, relaxed": 0.47}}], "level_(+1/−1)_with_H⁻_alone_at_−1,_from_the_conduction_edge_eV": {"r²SCAN": 0.98, "HSE06": 0.87, "DD-PBE0": 0.46, "HISS": 0.52, "HSE06, relaxed": 0.83}, "methods_agree_on_its_sign": true, "lowest_hydroxyls_beside_two_trapped_electrons_at_charge_−1,_from_388_starts": [{"hydrogen_is": "a hydroxyl", "hydrogen": [{"nearest_O_Å": 0.98, "next_O_Å": 2.1, "between_those_O_Å": 3.07, "nearest_O's_metals": "Ga at 1.86 Å (5 O), In at 2.15 Å (5 O)", "Bader_charge_e": 0.61}], "trapped_electrons": {"of_the_highest_filled_level": "In with 4 O has 24% (and gains 0.62 e)"}, "H's_wavenumbers_cm⁻¹": [3455, 1124, 668], "film's_change": {"furthest_move": "O by 1.24 Å", "move_over_0.5_Å": "6 O", "bonds_broken": "1 In–O and 2 Ga–O", "bonds_made": "2 In–O and 1 Ga–O"}, "atoms_within_3.5_Å_xyz": "H 0.00 0.00 0.00; O -0.36 0.35 -0.84; O 0.51 -0.92 1.81; Ga 0.56 1.91 -1.25; In -2.47 -0.04 -0.93; Ga -0.26 -2.46 1.08; O -1.94 -1.87 0.30; O 0.20 2.79 0.39; O -1.84 0.84 2.15; O 1.26 -2.76 0.06; Ga -0.64 2.29 1.91; O 2.37 1.63 -1.26; Zn -0.34 0.01 3.23; In 2.63 -0.88 2.01; O 2.97 1.14 1.43", "formation_energy_eV": {"r²SCAN": 0.31, "HSE06": 0.3, "DD-PBE0": 0.0, "HISS": 0.33, "HSE06, relaxed": 0.07}, "notes": ["Here, in r²SCAN, HSE06 and HISS, the highest filled level lies over the conduction edge or within 0.3 eV of it, so in a larger cell the band may take its electrons.", "Converging it again in HSE06 moved an atom by 0.7 Å, to another structure, whose energy is the one given.", "The film doesn't go back once this form is undone, but in r²SCAN stays 0.72 eV over where it began, which could hide a gain of its own."]}, {"hydrogen_is": "a hydroxyl", "hydrogen": [{"nearest_O_Å": 0.994, "next_O_Å": 1.68, "between_those_O_Å": 2.67, "nearest_O's_metals": "In at 2.14 Å (5 O), In at 2.21 Å (6 O)", "Bader_charge_e": 0.61}], "trapped_electrons": {"of_the_highest_filled_level": "Ga with 3 O has 21% (and gains 0.70 e), In with 4 O has 15% (and gains 0.52 e)", "closest_of_those_metals": "Ga–In at 2.66 Å, against 3.47 in the perfect film"}, "H's_wavenumbers_cm⁻¹": [3149, 1144, 984], "film's_change": {"furthest_move": "O by 2.89 Å", "move_over_0.5_Å": "1 O, 1 Zn and 2 In", "bonds_broken": "2 In–O, 2 Ga–O and 1 Zn–O", "bonds_made": "5 In–O and 2 Zn–O"}, "atoms_within_3.5_Å_xyz": "H 0.00 0.00 0.00; O 0.11 0.11 -0.98; O -0.09 -0.43 1.62; In -0.92 -1.66 -1.60; In -1.12 1.89 -1.44; O -1.91 -1.81 0.23; Ga 1.24 -1.84 1.51; Ga 0.72 0.86 2.60; Zn 3.05 -0.18 -0.01; O 2.53 -0.51 1.80; O -1.15 2.97 0.40; In -1.99 -1.18 2.34; O -2.91 0.82 -1.29; O 1.25 2.45 1.84; O 0.78 2.90 -1.59", "formation_energy_eV": {"r²SCAN": 0.69, "HSE06": 0.44, "DD-PBE0": 0.02, "HISS": 0.02, "HSE06, relaxed": 0.08}, "notes": ["Converging it again in HSE06 moved an atom by 0.8 Å, to another structure, whose energy is the one given."]}, {"hydrogen_is": "a hydroxyl", "hydrogen": [{"nearest_O_Å": 0.973, "next_O_Å": 2.11, "between_those_O_Å": 3.02, "nearest_O's_metals": "In at 2.15 Å (3 O), In at 2.23 Å (6 O)", "Bader_charge_e": 0.58}], "trapped_electrons": {"of_the_highest_filled_level": "In with 3 O has 27% (and gains 0.77 e), In with 5 O has 8% (and gains 0.21 e)", "closest_of_those_metals": "In–In at 2.89 Å, against 3.54 in the perfect film"}, "H's_wavenumbers_cm⁻¹": [3597, 832, 691], "film's_change": {"furthest_move": "In by 1.26 Å", "move_over_0.5_Å": "1 In, 2 Zn and 2 O", "bonds_broken": "3 In–O, 1 Ga–O and 2 Zn–O", "bonds_made": "4 In–O and 2 Zn–O"}, "atoms_within_3.5_Å_xyz": "H 0.00 0.00 0.00; O -0.52 0.42 0.70; O 0.42 -1.44 -1.48; In -2.09 -1.01 1.02; In -0.16 0.28 -2.61; O 1.39 1.47 -1.73; O 0.83 -1.97 1.81; O -1.82 1.41 -1.63; In -1.72 2.29 0.39; Ga 1.95 -2.05 -0.58; Zn 2.33 0.12 1.78; O 2.92 -0.73 0.24; Ga 1.70 2.50 -0.07; O 0.15 3.35 0.33", "formation_energy_eV": {"r²SCAN": 0.72, "HSE06": 0.45, "DD-PBE0": 0.05, "HISS": 0.21, "HSE06, relaxed": 0.4}, "notes": ["Here, in r²SCAN, the highest filled level lies over the conduction edge or within 0.3 eV of it, so in a larger cell the band may take its electrons."]}], "that_level_with_the_lower_of_H⁻_and_a_hydroxyl_beside_two_trapped_electrons_eV": {"r²SCAN": 0.84, "HSE06": 0.8, "DD-PBE0": 0.45, "HISS": 0.51, "HSE06, relaxed": 0.66}, "methods_agree_on_that_one's_sign": true, "note_on_it": "In r²SCAN and HSE06 it rests on a shallow trap, whose electrons the band may take in a larger cell.", "notes": ["The defect was undone at 42 minima of charge +1, and the film gained under 0.05 eV at each."], "run_times": ["rough r²SCAN relaxations of a search, in our DFT code, 178 runs (168 to 169 atoms): 95 to 3,729 s each on 4 vCPUs (AMD EPYC, Intel Xeon).", "r²SCAN single points at the search's sites, with the search for lower states, in our DFT code, 4 runs (169 atoms): 96 to 115 s each on one H200.", "r²SCAN single points at the search's sites, with the search for lower states, in our DFT code (169 atoms): 14 s on one H100.", "r²SCAN relaxation and single point, in our DFT code, 9 runs (169 atoms): 13 to 25 s each on one H200.", "single points in HSE06, DD-PBE0, HISS, with the search for lower states, in our DFT code, 17 runs (168 to 169 atoms): 37 to 61 s each on one H200.", "HSE06 relaxation and single point, in our DFT code, 9 runs (168 to 169 atoms): 19 to 32 s each on one H200.", "r²SCAN relaxation and single point, in our DFT code, 7 runs (168 to 169 atoms): 173 to 658 s each on 8 vCPUs (AMD EPYC, Intel Xeon).", "rough r²SCAN relaxations of a search, in our DFT code (168 atoms): 48 s on 8 vCPUs (AMD EPYC).", "single points in r²SCAN, HSE06, DD-PBE0, HISS, with the search for lower states, in our DFT code (168 atoms): 125 s on one H200.", "single points in HSE06, with the search for lower states, in our DFT code (168 atoms): 35 s on one H200.", "the whole cell's rough r²SCAN force constants, by finite differences, in our DFT code, 16 runs (169 atoms): 126 to 162 s each on one H200.", "HSE06 relaxation and single point, in our DFT code, 4 runs (169 atoms): 25 to 35 s each on one H100.", "single points in HSE06, DD-PBE0, HISS, with the search for lower states, in our DFT code, 7 runs (169 atoms): 43 to 67 s each on one H100.", "r²SCAN saddle search and single point, in our DFT code, 9 runs (169 atoms): 14 to 18 s each on one H200.", "HSE06 saddle search and single point, in our DFT code, 9 runs (169 atoms): 28 to 61 s each on one H200.", "the molecule H₂ in each method, in our DFT code (2 atoms): 50 s on one H200.", "r²SCAN saddle search and single point, in our DFT code, 2 runs (169 atoms): 203 to 210 s each on 8 vCPUs (AMD EPYC).", "HSE06 saddle search and single point, in our DFT code, 2 runs (169 atoms): 31 to 57 s each on one H100.", "the whole cell's rough r²SCAN force constants, by finite differences, in our DFT code, 2 runs (169 atoms): 170 to 181 s each on one H100.", "r²SCAN force constants by finite differences, in our DFT code, 9 runs (169 atoms): 11 to 21 s each on one H200.", "r²SCAN force constants by finite differences, in our DFT code, 3 runs (169 atoms): 347 to 666 s each on 8 vCPUs (AMD EPYC, Intel Xeon)."]}